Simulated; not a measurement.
{"formula": "BaMgRuIn2", "space_group": "P4/mmm", "property": "optical response and colour of a metal", "method": {"name": "r²SCAN", "program": "dft", "known_error": "In our tests on 21 metals, its reflectance near 633 nm missed the measured one by 4 percentage points in the median, but by 19 to 28 in copper, TiN and AuAl₂, and in an earlier test by 38 in VN."}, "notes": ["The spectrum is that of independent particles, without local fields or spin–orbit coupling. The free electrons' damping isn't calculated, but taken as 0.1 eV. The transitions between bands are smeared by 0.1 eV, and their lifetimes, which would smooth peaks and dips, are left out.", "A reflectance is a flat surface's at normal incidence, and the colour is that of its mirror reflection in daylight. They and ε are means over polarisations. The film is free-standing and has that mean ε, and the sunlight is AM1.5G. The sphere is far smaller than the wavelength, and a value for a range is a mean over photon energy. The dip is the lowest clear local minimum from 390 to 750 nm, and its place is only rough.", "The lowest plasmon is taken as the first energy at which ε₁ rises through zero with an ε₂ under 2, or under 5 if that zero is sharp. The strongest peak of energy loss can lie far higher. Over 8 eV ε₁ often grazes zero, so the plasmon can be many eV wide, and another zero could have counted. Its energy hasn't been tested against measurement."], "values": {"unscreened_plasma_energy_of_free_electrons_eV": 2.98, "polarisation_of_plasmon_and_onset": "none, as they are those of the mean ε", "lowest_plasmon_eV": 11.02, "interband_onset_eV": null, "reflectance_percent": {"450 nm": 43, "550 nm": 43, "633 nm": 44, "650 nm": 43}, "permittivity_at_633_nm": {"ε1": 12, "ε2": 15}, "dip_in_reflectance": {"wavelength_nm": 420, "reflectance_percent": 40}, "interband_ε2": {"0.5 eV": 1.3, "0.75 eV": 1.6, "1 eV": 2.6, "1.25 eV": 7.1, "1.5 eV": 11, "2 eV": 15, "3 eV": 12, "5 eV": 5.8}, "colour_CIELAB": {"L*": 72, "a*": 0, "b*": 1, "C*": 1}, "sunlight_absorbed_by_an_opaque_piece_percent": 59, "daylight_through_a_10_nm_film_percent": 29, "width_of_hyperbolic_range_eV": 0.0, "absorption_of_a_small_sphere_in_water_um2_per_um3": {"400 to 700 nm": 13, "700 to 1350 nm": 3.6}, "mean_interband_ε2_from_800_to_2500_nm": 4.8}, "structure": {"cell": {"a": 5.19, "c": 5.112}, "sites": [["Ba", "1a", 0, 0, 0], ["Mg", "1c", 0.5, 0.5, 0], ["Ru", "1d", 0.5, 0.5, 0.5], ["In", "2e", 0, 0.5, 0.5]], "relaxed_in": "r²SCAN", "starting_structure": "a calculated one from the Alexandria database"}, "ground_state": {"method": "r²SCAN", "program": "dft", "energy_above_hull_meV_per_atom": 103, "magnetic_order": "none"}, "notes_on_the_results": {"notes": ["The mean ε₁ first rises through zero at 0.73 eV, but with an ε₂ of 3.8 that is too damped to count as a plasmon. With such a loss a zero counts only if its width is under a fifth of its energy, and this one's width is 0.15 eV, which depends on the assumed damping. The lowest zero that is sharp, or has little loss, is the plasmon at 11.02 eV.", "Up to 8 eV, the mean ε₂ of the transitions between bands has local peaks of 15 at 2.1 eV and 16 at 3.2 eV. It is already over 1 at 0.3 eV, the lowest energy that is looked at, so no onset is given. A clear window, in which it stays under 1 just above the plasmon, is looked for only where the plasmon lies under 5 eV.", "Between 0.5 and 5 eV, a small sphere of it in water absorbs with its most prominent peak at 0.68 eV, where its cross-section for each volume is 13 μm² per μm³ and ε is −1.2 + 4.4i for the polarisation that absorbs most. By 5 eV that cross-section has risen further, to 85. The sphere's plasmon needs ε₁ near −3.5 and a small ε₂.", "From 4.29 eV to 5.30 eV, ε₁ is negative for one polarisation and positive for another, and that is the widest of several such stretches. But to count as hyperbolic it has to be larger in size than ε₂ in both, and no such range is 0.05 eV wide. Within that stretch it comes nearest at 4.56 eV, where ε is −4.1 + 6.9i across c and 1.0 + 6.8i along c."]}, "run_times": {"this_property": ["r²SCAN single point with independent-particle optics (5 atoms, 432 k-points, 81 bands, k·p interpolation between the k-points): 44 s on 4 vCPUs (Intel Xeon)."]}}